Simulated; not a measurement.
{"formula": "Ba6Sn2N", "space_group": "P2_1/c", "property": "relaxed structure and formation energy", "method": {"name": "r²SCAN", "program": "dft", "known_error": "On alloys and other crystals with few anions or none in our tests, it missed measured formation enthalpies by 0.05 eV per atom and volumes by 1.5% on average. Its competing phases and elements may have used any of our builds. Put on one zero, their energies agreed within 0.13 meV per atom in nine of ten, but about one magnetic run in fifty ended in another state."}, "notes": ["The values with spin–orbit coupling rest on a further run, with no atom moved and the spins started along c. All the others leave it out.", "A label such as Ba1 counts that element's sites, in the structure's order.", "The formation energy is relative to bcc Ba, grey Sn and N₂ molecules.", "Our list of phases has no other structure of this formula, so none was compared.", "Its gap is called direct or indirect in the zone of the magnetic cell, which is twice as large as the crystal's primitive cell and folds its bands.", "r²SCAN can choose the wrong magnetic order, or give one to a crystal that really has none."], "caution": "Some of these results are doubtful; see the notes after them.", "values": {"formation_energy_eV_per_atom": -0.735, "energy_above_hull_meV_per_atom": 0, "cohesive_energy_eV_per_atom": 3.35, "band_gap_eV": 0.32, "gap_is_direct": true, "least_direct_gap_eV": 0.32, "density_g_per_cm3": 5.02, "volume_Å3_per_atom": 39.49, "magnetic_order": "antiferromagnetic", "kind_of_order_is_decided_in_this_method": true, "net_moment_μB_per_formula_unit": 0.0, "formation_energy_with_spin_orbit_eV_per_atom": -0.737, "band_gap_with_spin_orbit_eV": 0.26, "dimensions_of_bonding": 3, "is_polar": false, "nearest_neighbours_Å": {"Ba–N": 2.71, "Ba–Sn": 3.54}, "neighbours": {"Ba1": "1 N at 2.71 Å, 3 Sn (1 at 3.54, 1 at 3.78 and 1 at 4.23 Å) and 8 Ba at 3.83 to 4.25 Å [1 more Sn at 4.44 Å]", "Ba2": "1 N at 2.71 Å, 3 Sn (1 at 3.58, 1 at 3.87 and 1 at 3.96 Å) and 4 Ba at 3.81 to 3.86 Å [1 more Sn at 4.57 Å]", "Ba3": "1 N at 2.71 Å, 3 Sn (1 at 3.57, 1 at 3.82 and 1 at 4.01 Å) and 4 Ba at 3.81 to 3.86 Å [1 more Sn at 4.57 Å]", "Sn": "9 Ba at 3.54 to 4.23 Å [3 more Ba at 4.44 to 4.57 Å]", "N": "6 Ba at 2.71 Å [NBa₆ octahedron]"}, "lowest_mixture_of_other_formulas": [{"formula": "Ba9Sn3N2", "space_group": "P-3m1", "share_of_atoms": 0.518, "formation_energy_eV_per_atom": -0.751, "structure_is_from": "Alexandria"}, {"formula": "Ba2Sn", "space_group": "Pnma", "share_of_atoms": 0.333, "formation_energy_eV_per_atom": -0.769, "structure_is_from": "the Materials Project"}, {"formula": "Ba3N", "space_group": "P6_3/mcm", "share_of_atoms": 0.148, "formation_energy_eV_per_atom": null, "structure_is_from": "the Materials Project"}], "energy_above_that_mixture_meV_per_atom": -22}, "structure": {"cell": {"a": 7.964, "b": 7.929, "c": 13.79, "beta": 125.28}, "sites": [["Ba", "4e", 0.1751, 0.0053, 0.2371], ["Ba", "4e", 0.2401, 0.7339, 0.031], ["Ba", "4e", 0.2973, 0.211, 0.0332], ["Sn", "4e", 0.2554, 0.023, 0.7496], ["N", "2a", 0, 0, 0]], "relaxed_in": "r²SCAN", "before_relaxation": {"source": "a calculated one from the Alexandria database", "space_group": "P2_1/c", "cell": {"a": 8.013, "b": 8.065, "c": 13.913, "beta": 125.11}, "sites": [["Ba", "4e", 0.1691, 0.0099, 0.2368], ["Ba", "4e", 0.235, 0.7264, 0.034], ["Ba", "4e", 0.3083, 0.2027, 0.0363], ["Sn", "4e", 0.2589, 0.0342, 0.7495], ["N", "2a", 0, 0, 0]]}}, "notes_on_the_results": {"notes": ["DFT reaches this structure both by itself and after a learned potential has taken the relaxation's first steps. No distortion of lower symmetry was looked for, except any that an order of spins or orbitals brings, so the crystal may be unstable against one.", "The hull is built from a list of measured and predicted phases of these elements, in the same method. Most of those were relaxed by a learned potential and then loosely by DFT, which in a few left the potential's cell as it was. Unlike the crystal, the competing phases and elements weren't searched for opposed orders of spins that no one atom holds, which could lower some of them.", "Each spin is spread over several atoms or lies between them. The spin density's absolute value adds up to 0.97 μB per formula unit, and the moments within atomic spheres, without their signs, to 0.15. The state that counts as parallel spins has a net moment of 1.00 μB per formula unit.", "Spin–orbit coupling changes the gap by at most a third, and on average narrows the direct gaps by under a third of the least one, so the bands are taken not to be inverted by it. Its band edges weren't searched for again with spin–orbit coupling, so its gap with that may be too wide."]}, "run_times": {"relaxation_and_ground_state": ["The learned potential PET-MAD, first guess at the structure, which DFT may not use (18 atoms): 10 s on 4 vCPUs (AMD EPYC).", "r²SCAN single point, 3 runs (18 atoms): from 22 s (36 k-points, light settings) to 51 s (18 k-points, spin-polarised) on 4 vCPUs (AMD EPYC), summing to 2.0 min.", "r²SCAN single point, 8 runs (spin-polarised, light settings): from 13 s (18 atoms, 36 k-points) to 26 s (36 atoms, 16 k-points) on 16 vCPUs (AMD EPYC), summing to 2.4 min.", "r²SCAN relaxation, 4 runs (18 atoms): from 27 s (18 k-points, spin-polarised, 5 steps) to 69 s (75 k-points, spin-polarised, 7 steps) on 16 vCPUs (AMD EPYC), summing to 2.9 min.", "r²SCAN single point, 27 runs (spin-polarised): from 26 s (18 atoms, 8 k-points, light settings) to 16 min (36 atoms, 30 k-points) on 4 vCPUs (Intel Xeon), summing to 58 min.", "r²SCAN single point, 5 runs (36 atoms, spin-polarised): from 60 s (36 k-points) to 2.6 min (30 k-points) on 16 vCPUs (Intel Xeon), summing to 8.6 min.", "r²SCAN relaxation (36 atoms, 30 k-points, spin-polarised, 2 steps): 2.4 min on 16 vCPUs (Intel Xeon).", "r²SCAN single point with band energies, 3 runs (36 atoms, spin-polarised): from 2.9 min (12 k-points, bands at 13 k-points) to 5.2 min (30 k-points, bands at 66 k-points) on 16 vCPUs (Intel Xeon), summing to 12 min.", "r²SCAN+SOC single point with band energies (36 atoms, 12 k-points, bands at 13 k-points): 47 min on 16 vCPUs (Intel Xeon).", "Together these used 24 vCPU-hours."]}}